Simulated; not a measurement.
{"film": "amorphous InGaZnO₄ (cooled at 3 K/ps)", "defect": "one added H", "method": "Plane-wave PAW DFT in VASP 6.6.1, with the potentials In_d, Ga_d_GW, Zn, O and H, at 450 eV, in a periodic amorphous cell of about 72 metal atoms, made self-consistent at the one k-point (¼, ¼, ¼). Each run begins with a rough one in PBEsol, which in a charged cell gives a BRMIX warning, as it starts from neutral atoms. Every run is a single point at a structure that r²SCAN relaxed in our DFT code, in a cell that a learned potential had quenched. A defect's structure is a minimum from a search about one site. It needn't be the lowest there, nor its charge the stable one. The cell has one defect for about 100 O, and a uniform background cancels any charge. Its O are matched to the perfect film's by the least movement, which also names any vacant site, and a distance from the defect is from the nearest of that site and its H. r²SCAN and LAK are meta-GGAs, and HSE06 is a screened hybrid. A quadrupole coupling, as NMR sees it, is C_Q = eQV_zz/h, where V_zz is the largest principal value in size of the electric field gradient at the nucleus, with the atoms at rest and no spin. η is that tensor's asymmetry, from 0 to 1, and near 1 the sign of C_Q means little. Q is 2.85783 for ²H, −25.58 for ¹⁷O, 772 for ¹¹⁵In, 107 for ⁷¹Ga and 122 for ⁶⁷Zn, in mb (Pyykkö, Mol. Phys. 116, 1328, 2018), the last good to 8%. The cores are frozen, so their polarisation is left out. The atoms described are any H, any hydroxyl's O, the nearest metal to any H on metal and, where electrons are trapped, the nearby metal or pair of metals whose spheres gain most s electrons in r²SCAN. Beside an H, those must also match the metals that hold the electrons in our DFT code. If that leaves no O or no metal, the most changed one is added, which is that within 4 Å whose 1s level the defect moves most, up or down. In, Ga and Zn count as bonded to O within 2.65, 2.35 and 2.5 Å, and to H within 2.45, 2.2 and 2.25, and H to O within 1.3.", "film's_making": "The film is modelled by 8 cubic, periodic and stoichiometric cells of 168 atoms, with no surface and no hydrogen of their own. A learned potential cooled each from a melt, at 3 K/ps from 1,900 to 700 K, at no pressure. r²SCAN relaxed the cells to zero pressure, though a cube keeps a shear stress of about 1 GPa, and aged them: it put a vacancy (neutral, and +2) or a proton at each O, or a hydride beside each metal atom, relaxed, undid that and relaxed again, and kept any form that was over 0.04 eV lower with no O–O or metal–metal bond. A wider search can still find lower ones. A sputtered or ALD film isn't made so, and its structure may differ.", "known_errors": "Against PySCF's r²SCAN with all electrons in 11 small molecules, the gradients at In, Ga and Zn were on average 10 to 12% too small with the usual potentials, and 2 to 4% with semicore ones, which free the next s and p shells. With either they were about 4% too small at O, and 3% too large at H. In four cells of amorphous InGaZnO₄, semicore potentials raised In's by 10%, Ga's by 9% and Zn's by 4%. No value here is corrected for that. In five defects' cells with the usual potentials, a cutoff of 600 eV or four k-points moved an element's in r²SCAN by under 1% on average. No larger cell was tried, and no second code has repeated a film.", "lab_check": "Against seven measured couplings of Zn, Ga and O in crystalline oxides and hydroxides, r²SCAN's median miss was 20%, which misses our bar of 15%, LAK's 20% and HSE06's 18%. r²SCAN's were 20 to 26% too small at three Ga, 43% at the one Zn, and up to 17% too large at three O. With semicore potentials, which we tried afterwards, its median miss was 18%. We found none at In or H, or in a film.", "series": "Quadrupole couplings: added H atoms in amorphous InGaZnO₄ (cooled at 3 K/ps)", "cell": {"name": "cell 5, site 112", "atoms_with_no_defect": "In24 Ga24 Zn24 O96", "side_Å": 12.88, "film's_density_g/cm³": 5.88}, "charge": "−1", "hydrogen_is": "H on metal", "atoms_within_4_Å_of_the_defect_or_described_below,_by_their_numbers_in_this_cell,_xyz_in_Å": "H 168: 0.00 0.00 0.00; Zn 62: -1.36 -0.42 -0.82; Zn 53: 0.08 -1.28 1.29; O 94: -2.03 -1.72 0.61; O 142: 1.11 -2.49 -0.22; O 99: -0.93 -0.21 2.69; O 146: 2.23 -0.81 1.69; O 131: -0.71 2.71 0.93; O 104: -0.57 0.17 -2.92; Ga 31: -1.35 1.54 2.19; O 112: -2.61 1.02 -1.33; O 128: 1.91 2.54 -0.90; Zn 48: 1.22 2.99 0.91; Zn 68: 1.32 0.30 -3.09; In 12: 3.07 -1.60 -0.30; O 97: -1.92 -2.04 -2.09; O 108: 1.15 1.95 2.67; Zn 59: -0.19 -3.08 -1.69; O 105: 2.74 -0.67 -2.15; Ga 26: 2.55 0.77 2.58; O 85: -3.13 1.14 1.66; In 1: -2.06 3.07 -0.51; O 167: -0.06 -3.22 2.22", "about_this_form": ["This form came from a search for H on metal, which usually isn't the lowest at this charge: in r²SCAN a hydroxyl beside a metal–metal bond is often lower.", "The film doesn't go back once this defect is undone, so its changes include a lasting rearrangement."], "nuclei": [{"nucleus": "²H of atom 168", "is": "an H on metal", "neighbours_(and_how_many_O_each_metal_has)": "Zn at 1.65 Å (4 O), Zn at 1.82 Å (5 O); nearest O at 2.73 and 2.73 Å", "C_Q_MHz": {"r²SCAN": 0.041, "LAK": 0.042, "HSE06": 0.042}, "η": {"r²SCAN": 0.73, "LAK": 0.73, "HSE06": 0.75}}, {"nucleus": "¹⁷O of atom 167", "is": "the most changed O within 4 Å", "neighbours_(and_how_many_O_each_metal_has)": "Ga at 1.87 Å (4 O), In at 2.13 Å (5 O), Zn at 2.15 Å (5 O), In at 2.55 Å (6 O)", "from_the_defect_Å": 3.91, "in_the_perfect_film": "Ga at 1.88 Å (4 O), Zn at 2.05 Å (5 O), In at 2.16 Å (5 O), In at 2.51 Å (6 O)", "moved_from_there_Å": 0.07, "in_the_perfect_film_in_r²SCAN": {"C_Q_MHz": -2.16, "η": 0.7}, "C_Q_MHz": {"r²SCAN": -2.85, "LAK": -2.62, "HSE06": -3.06}, "η": {"r²SCAN": 0.51, "LAK": 0.48, "HSE06": 0.5}}, {"nucleus": "⁶⁷Zn of atom 62", "is": "the nearest metal to an H on metal", "neighbours": "O at 1.97, 2.05, 2.14 and 2.32 Å; H at 1.65 Å; nearest metal Zn at 2.70 Å", "from_the_defect_Å": 1.65, "in_the_perfect_film": "O at 1.96, 2.02, 2.03, 2.10 and 2.30 Å; nearest metal Zn at 2.76 Å", "moved_from_there_Å": 0.11, "in_the_perfect_film_in_r²SCAN": {"C_Q_MHz": -20.1, "η": 0.99}, "C_Q_MHz": {"r²SCAN": 20.7, "LAK": 21.2, "HSE06": 21.4}, "η": {"r²SCAN": 0.67, "LAK": 0.67, "HSE06": 0.7}}], "other_atoms_within_4_Å": {"columns": "the atom (and its neighbours), its distance from the defect in Å, C_Q in MHz in the perfect film in r²SCAN, the same here in r²SCAN, LAK and HSE06, and η here in r²SCAN", "rows": ["Zn 53 (5 O and 1 H, was 5 O) 1.82 -17.9 11.3 11.7 11.8 0.56", "O 94 (In2Zn2) 2.73 3.20 3.51 3.27 3.70 0.20", "O 142 (InGaZn2, was InZn3) 2.73 2.56 -2.29 -2.25 -2.38 0.98", "O 99 (In2GaZn, was InGaZn) 2.85 2.76 2.38 2.22 2.50 0.26", "O 146 (InGaZn2) 2.91 -2.14 -2.75 -2.59 -2.94 0.71", "O 131 (InGaZn) 2.95 5.22 5.62 5.18 5.85 0.28", "O 104 (Ga2Zn2) 2.98 3.42 3.33 3.20 3.42 0.39", "Ga 31 (4 O) 3.00 -15.8 -19.4 -19.4 -20.1 0.65", "O 112 (In2GaZn) 3.10 2.05 -2.57 -2.46 -2.68 0.41", "O 128 (InGaZn) 3.31 4.15 4.32 4.09 4.46 0.36", "Zn 48 (4 O) 3.36 27.9 24.9 25.3 25.1 0.48", "Zn 68 (4 O) 3.38 27.1 28.6 29.2 29.1 0.49", "In 12 (6 O, was 5 O) 3.48 -299 263 261 276 0.55", "O 97 (Ga2Zn2) 3.50 3.47 3.17 3.03 3.28 0.93", "O 108 (InGaZn) 3.51 3.58 3.47 3.31 3.59 0.77", "Zn 59 (4 O) 3.52 -17.1 -23.6 -23.9 -24.3 0.88", "O 105 (InGaZn) 3.55 4.63 4.99 4.76 5.15 0.25", "Ga 26 (4 O) 3.71 5.8 8.8 8.8 9.2 0.24", "O 85 (In2GaZn) 3.72 -3.53 3.12 2.92 3.31 0.96", "In 1 (5 O) 3.73 193 211 209 223 0.83"]}, "run_times": ["r²SCAN ground state, with core levels and field gradients, in VASP, 2 runs (168 to 169 atoms): 516 to 863 s each on 16 vCPUs (AMD EPYC, Intel Xeon).", "LAK ground state, with core levels and field gradients, in VASP (169 atoms): 981 s on 16 vCPUs (AMD EPYC).", "HSE06 ground state, with core levels and field gradients, in VASP (169 atoms): 3,013 s on 16 vCPUs (Intel Xeon)."]}